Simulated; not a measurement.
{"material": "amorphous SiO₂/largely crystalline HfO₂ with an oxide layer of 75% Ga and 25% Te", "family": "dipole layers between amorphous silica and largely crystalline hafnia", "design": {"dopant": "Te", "codopant": "Ga", "share": 75}, "added_cations_1e14_per_cm2": {"Ga": 5.44, "Te": 1.81}, "method": "Learned potentials made this structure. NEP89 quenched the two films, and PET-MAD relaxed them, and then, with every mass set to 25 u, melted the middle of the stack at 5000 K, held it at 3200 K for 4.5 ps, cooled it to 1400 K in 9 ps and then to 100 K, and relaxed it. r²SCAN at 500 eV (PAW, Γ point, dipole correction) then relaxed it for up to 12 steps, towards 0.12 eV/Å. Atoms tagged 0 stayed where the potentials put them, and those tagged 2 moved as one body. The undoped stacks' and crystalline oxides' values were calculated beforehand in the DFT code, with the same PAW files. A threshold shift is the vacuum step of a blank, which is the same stack with a layer of HfO₂, less this stack's.", "check_against_measurements": "This method missed its check: for six elements, differences between mean shifts were 0.32 V off, where 0.25 was allowed and predicting no change gives 0.44. That supports a large change's direction, and not its size. The other quantities are unchecked. No measured shift was compared for Ga. No measured shift was compared for Te.", "limits": "There is no silicon channel, gate metal or fixed charge, and the layer was put at the interface by hand. The potentials have no explicit long-range electrostatics. PET-MAD's energies favour large dipoles more than r²SCAN's do, so it probably exaggerates differences between layers. The slab's free faces can set its gap. The melt's height is fixed by an assumed volume for each oxide, which the added thickness mostly repeats.", "note": "This is one small glass. Its step scatters from glass to glass by 0.6 to 1.2 V, depending on the layer, so only the mean of many is a prediction. A state's shares are as the DFT code divides it among the atoms, and another division would give other shares.", "zero_of_the_shifts": "The blank only adds HfO₂ to HfO₂, which should shift nothing, yet its vacuum step lies 0.26 ± 0.05 V from that of the stack with no layer, for an unknown cause. So the zero of these shifts is unsure by about that much, and those from the blank were mostly more negative than the measured ones. This layer's mean shift is negative from the blank and positive from the stack with no layer, so the calculation doesn't show which way it moves a threshold.", "threshold_shift_of_all_cells_V": {"mean": -0.071, "standard_error": 0.067, "cells": 128, "mean_from_the_stack_with_no_layer": 0.193}, "r2SCAN": {"vacuum_step_hafnia_less_silica_eV": -1.312, "slab_gap_eV": 3.288, "highest_filled_state_shares": {"Si": 0.0, "O": 0.95, "Hf": 0.02, "Ga": 0.03, "Te": 0.0}, "lowest_empty_state_shares": {"Si": 0.02, "O": 0.45, "Hf": 0.08, "Ga": 0.02, "Te": 0.44}, "threshold_shift_V": -0.214, "largest_force_left_eV_per_angstrom": 0.376, "dopants": {"Ga": {"effective_coordination_number": 4.16, "oxygen_bond_angstrom": 1.892, "share_of_its_oxygens_on_Si": 0.33, "share_of_its_oxygens_on_Hf": 0.76}, "Te": {"effective_coordination_number": 3.36, "oxygen_bond_angstrom": 1.941, "share_of_its_oxygens_on_Si": 0.14, "share_of_its_oxygens_on_Hf": 0.86}}, "Si_O_Si_bridges": 43, "oxygens_on_one_Si": 11, "O_O_bonds": 0}, "structure_from_the_learned_potentials": {"cell_angstrom": [10.5, 10.5, 29.0], "elements": "Si Si O O Si O Si O Si Si O O O O O O Si O O Si O O Si O O O O O Si O O O O Si O O Si Si O O Si O Si Si O O Si Si O O O O O O Si O O O O O O O Si O O Si O Si Si O O Si O O O Hf Hf O Hf Hf O Hf Hf O O O O O O Hf O O O O O O O O O Hf Hf O O O Hf Hf O O O Hf O O O O Hf O Hf O O Hf Hf O Hf Hf Hf Hf O O O O O Hf O Hf O O O O O Hf O O O Hf O O O O Ga Ga O Ga O Te Te Ga O Ga O O O O O Ga O", "tags": "101011110001111000100001101100000001100111100011101010011100011000010001112212221112122122111221222121121112122221211122121121211122221121211122111111111111111111111", "positions_angstrom": [[9.667, 4.659, 10.66], [3.743, 7.962, 6.345], [0.414, 7.189, 13.628], [6.683, 7.696, 8.24], [9.671, 6.808, 12.649], [1.2, 7.793, 9.676], [6.077, 8.377, 11.38], [2.726, 5.622, 9.412], [7.82, 4.75, 7.398], [2.595, 2.684, 7.674], [5.491, 1.182, 6.511], [2.808, 0.916, 12.707], [3.916, 5.504, 12.718], [4.892, 0.126, 13.388], [5.989, 9.561, 10.283], [7.615, 5.301, 8.916], [2.109, 6.927, 8.654], [10.08, 1.79, 8.51], [6.44, 6.943, 10.648], [6.416, 6.373, 9.124], [4.412, 10.348, 8.473], [3.906, 3.559, 7.993], [4.159, 0.345, 6.937], [7.113, 9.002, 12.454], [2.969, 7.568, 14.075], [9.396, 4.462, 7.234], [4.2, 2.923, 12.603], [4.244, 0.995, 10.681], [6.806, 7.455, 6.628], [1.114, 6.364, 7.522], [6.284, 1.548, 9.007], [2.072, 2.208, 9.11], [2.573, 7.153, 5.492], [4.028, 4.717, 9.114], [5.128, 5.672, 8.461], [0.389, 3.776, 10.115], [10.078, 7.523, 9.702], [6.64, 1.864, 7.442], [7.368, 5.939, 6.372], [9.932, 5.295, 12.134], [1.364, 1.561, 12.68], [8.458, 3.593, 10.842], [1.529, 7.447, 14.812], [9.496, 8.738, 6.7], [3.752, 9.564, 6.045], [1.523, 3.654, 7.001], [4.419, 1.326, 12.241], [0.594, 2.237, 9.741], [4.716, 4.241, 10.5], [0.493, 5.216, 5.305], [5.51, 6.728, 14.352], [6.892, 3.44, 7.165], [8.341, 1.654, 13.332], [9.544, 8.254, 8.261], [1.056, 6.641, 5.93], [9.778, 5.942, 9.654], [9.609, 7.82, 11.301], [0.608, 1.481, 11.231], [3.296, 7.754, 7.909], [2.926, 1.389, 6.783], [8.011, 1.134, 7.045], [0.557, 0.93, 13.977], [4.83, 4.317, 12.107], [10.473, 7.84, 5.747], [5.292, 7.533, 6.012], [9.605, 1.288, 7.016], [10.063, 10.273, 6.635], [5.319, 0.387, 9.66], [0.107, 3.94, 6.297], [7.954, 8.522, 6.158], [10.096, 2.412, 5.908], [4.294, 6.992, 13.352], [1.66, 2.475, 16.089], [5.833, 4.293, 17.976], [1.868, 4.325, 21.878], [8.588, 0.824, 23.26], [6.964, 0.106, 13.581], [4.586, 7.83, 21.685], [3.341, 0.826, 23.27], [6.002, 2.576, 22.16], [7.692, 6.329, 16.161], [9.539, 8.103, 19.421], [1.202, 0.211, 16.02], [9.839, 4.328, 21.674], [0.483, 2.695, 19.987], [9.838, 0.827, 21.678], [4.637, 2.58, 23.636], [6.212, 1.067, 15.383], [4.587, 0.83, 21.682], [0.755, 6.076, 22.16], [4.034, 2.184, 17.741], [2.868, 7.477, 18.774], [6.391, 4.422, 12.651], [9.836, 7.827, 21.675], [1.867, 7.828, 21.88], [8.103, 6.793, 19.593], [9.885, 2.579, 23.634], [7.445, 9.577, 23.684], [7.444, 6.072, 23.689], [7.966, 0.129, 17.357], [6.002, 9.576, 22.162], [5.704, 7.45, 17.887], [6.236, 1.514, 12.086], [2.194, 2.576, 23.695], [4.641, 7.797, 19.456], [4.824, 1.099, 19.424], [3.239, 2.426, 19.978], [2.196, 9.577, 23.694], [2.966, 4.645, 18.48], [3.34, 7.826, 23.272], [7.117, 0.826, 21.868], [4.587, 4.334, 21.684], [1.867, 0.826, 21.882], [3.135, 10.433, 16.017], [0.754, 2.576, 22.163], [7.53, 9.35, 15.197], [7.015, 6.002, 18.176], [1.164, 0.839, 18.026], [9.886, 9.572, 23.634], [8.591, 7.823, 23.261], [4.563, 4.144, 19.582], [7.444, 2.574, 23.683], [10.209, 0.786, 19.551], [1.539, 6.229, 18.024], [0.753, 9.576, 22.163], [5.699, 2.767, 16.572], [7.117, 4.326, 21.87], [6.584, 4.016, 15.381], [1.521, 3.142, 13.258], [8.637, 10.05, 19.239], [7.114, 7.824, 21.876], [3.34, 4.326, 23.271], [9.886, 6.074, 23.631], [8.59, 4.324, 23.259], [0.517, 6.011, 19.98], [6.317, 1.123, 17.914], [4.637, 6.077, 23.646], [5.509, 5.965, 20.004], [2.194, 6.077, 23.691], [2.052, 2.741, 18.356], [5.298, 9.666, 19.872], [0.558, 4.182, 17.916], [4.639, 9.579, 23.64], [6.0, 6.074, 22.167], [9.044, 1.772, 18.118], [8.571, 4.454, 18.553], [0.53, 9.526, 20.074], [9.452, 3.428, 15.491], [9.528, 1.837, 14.697], [9.424, 3.422, 17.274], [0.025, 7.481, 17.865], [10.009, 4.465, 19.739], [1.044, 8.83, 15.51], [8.711, 7.899, 15.695], [2.479, 3.647, 14.837], [4.375, 0.668, 15.064], [4.094, 2.604, 15.114], [6.9, 5.55, 14.421], [1.63, 6.288, 15.955], [8.345, 6.703, 13.648], [8.284, 8.575, 17.459], [9.519, 0.464, 15.988], [4.68, 8.012, 12.142], [7.444, 2.908, 12.142], [5.876, 2.606, 20.088]]}, "structure_after_r2SCAN": {"cell_angstrom": [10.5, 10.5, 29.0], "elements": "Si Si O O Si O Si O Si Si O O O O O O Si O O Si O O Si O O O O O Si O O O O Si O O Si Si O O Si O Si Si O O Si Si O O O O O O Si O O O O O O O Si O O Si O Si Si O O Si O O O Hf Hf O Hf Hf O Hf Hf O O O O O O Hf O O O O O O O O O Hf Hf O O O Hf Hf O O O Hf O O O O Hf O Hf O O Hf Hf O Hf Hf Hf Hf O O O O O Hf O Hf O O O O O Hf O O O Hf O O O O Ga Ga O Ga O Te Te Ga O Ga O O O O O Ga O", "tags": "101011110001111000100001101100000001100111100011101010011100011000010001112212221112122122111221222121121112122221211122121121211122221121211122111111111111111111111", "positions_angstrom": [[9.808, 4.804, 10.716], [3.743, 7.962, 6.345], [0.277, 7.781, 13.453], [6.683, 7.696, 8.24], [9.669, 7.027, 12.522], [1.218, 7.817, 9.665], [6.1, 8.432, 11.341], [2.724, 5.618, 9.414], [7.82, 4.75, 7.398], [2.595, 2.684, 7.674], [5.491, 1.182, 6.511], [2.682, 1.03, 12.65], [3.843, 5.634, 12.622], [4.774, 0.409, 13.469], [6.054, 9.606, 10.235], [7.615, 5.301, 8.916], [2.109, 6.927, 8.654], [10.08, 1.79, 8.51], [6.44, 6.975, 10.646], [6.416, 6.373, 9.124], [4.412, 10.348, 8.473], [3.906, 3.559, 7.993], [4.159, 0.345, 6.937], [7.072, 9.123, 12.445], [2.897, 7.727, 13.93], [9.396, 4.462, 7.234], [4.037, 3.043, 12.503], [4.187, 0.935, 10.678], [6.806, 7.455, 6.628], [1.114, 6.364, 7.522], [6.284, 1.548, 9.007], [2.072, 2.208, 9.11], [2.573, 7.153, 5.492], [4.028, 4.717, 9.114], [5.128, 5.672, 8.461], [0.408, 3.813, 10.092], [10.09, 7.571, 9.655], [6.64, 1.864, 7.442], [7.368, 5.939, 6.372], [10.306, 5.582, 12.071], [1.26, 1.71, 12.608], [8.524, 3.884, 11.039], [1.428, 7.909, 14.597], [9.496, 8.738, 6.7], [3.752, 9.564, 6.045], [1.523, 3.654, 7.001], [4.278, 1.451, 12.192], [0.58, 2.272, 9.717], [4.768, 4.284, 10.485], [0.493, 5.216, 5.305], [5.409, 6.821, 14.301], [6.892, 3.44, 7.165], [8.271, 1.779, 13.211], [9.544, 8.254, 8.261], [1.056, 6.641, 5.93], [9.809, 5.99, 9.605], [9.504, 7.971, 11.146], [0.497, 1.514, 11.184], [3.296, 7.754, 7.909], [2.926, 1.389, 6.783], [8.011, 1.134, 7.045], [0.455, 1.211, 13.952], [4.77, 4.413, 12.09], [10.473, 7.84, 5.747], [5.292, 7.533, 6.012], [9.605, 1.288, 7.016], [10.063, 10.273, 6.635], [5.309, 0.404, 9.659], [0.107, 3.94, 6.297], [7.954, 8.522, 6.158], [10.096, 2.412, 5.908], [4.232, 7.123, 13.262], [1.424, 2.987, 15.85], [5.176, 5.242, 17.552], [1.183, 5.168, 21.47], [7.903, 1.666, 22.852], [6.829, 0.324, 13.399], [3.901, 8.672, 21.277], [2.656, 1.669, 22.862], [5.317, 3.418, 21.752], [7.554, 6.984, 15.992], [8.906, 8.877, 19.102], [1.074, 0.692, 15.964], [9.154, 5.171, 21.266], [-0.239, 3.508, 19.582], [9.152, 1.669, 21.27], [3.952, 3.422, 23.228], [6.16, 1.67, 15.305], [3.902, 1.672, 21.274], [0.07, 6.919, 21.752], [3.542, 3.294, 17.558], [2.244, 8.321, 18.331], [6.276, 4.501, 12.752], [9.151, 8.67, 21.267], [1.182, 8.67, 21.472], [7.547, 7.48, 19.31], [9.2, 3.421, 23.226], [6.76, 10.42, 23.276], [6.76, 6.914, 23.281], [7.336, 0.773, 16.95], [5.317, 10.419, 21.754], [5.166, 8.33, 17.504], [6.109, 1.724, 11.976], [1.509, 3.419, 23.287], [4.023, 8.619, 19.035], [4.09, 1.899, 19.121], [2.522, 3.229, 19.661], [1.51, 10.419, 23.286], [2.231, 5.488, 18.297], [2.654, 8.669, 22.864], [6.432, 1.668, 21.46], [3.902, 5.176, 21.276], [1.182, 1.669, 21.474], [3.049, 11.194, 16.188], [0.069, 3.418, 21.756], [7.216, 9.901, 15.122], [6.451, 6.846, 17.823], [0.695, 1.59, 17.83], [9.201, 10.415, 23.226], [7.906, 8.665, 22.853], [3.923, 4.95, 19.172], [6.759, 3.416, 23.275], [9.512, 1.595, 19.119], [0.964, 6.967, 17.703], [0.068, 10.418, 21.755], [5.371, 3.474, 16.528], [6.432, 5.169, 21.462], [6.892, 4.486, 15.626], [1.442, 3.331, 13.014], [7.95, 10.841, 18.93], [6.429, 8.666, 21.468], [2.654, 5.168, 22.863], [9.201, 6.916, 23.223], [7.905, 5.166, 22.851], [-0.206, 6.88, 19.548], [5.646, 1.804, 17.698], [3.952, 6.919, 23.238], [4.878, 6.806, 19.601], [1.509, 6.919, 23.283], [1.381, 3.563, 18.019], [4.63, 10.471, 19.532], [-0.14, 4.958, 17.504], [3.954, 10.421, 23.232], [5.315, 6.916, 21.759], [8.375, 2.49, 17.531], [7.873, 5.143, 18.145], [-0.15, 10.332, 19.663], [9.432, 3.831, 15.033], [9.382, 2.109, 14.62], [8.642, 4.229, 16.667], [-0.599, 8.258, 17.368], [9.312, 5.261, 19.28], [1.192, 9.332, 15.34], [8.614, 8.553, 15.716], [2.264, 4.058, 14.554], [4.359, 1.164, 15.106], [3.977, 3.168, 14.969], [6.97, 5.873, 14.339], [1.254, 6.747, 15.722], [8.323, 6.751, 13.376], [7.745, 9.218, 17.293], [9.339, 0.727, 15.928], [4.671, 8.131, 12.068], [7.378, 3.084, 12.14], [5.213, 3.42, 19.697]]}, "run_times": ["melt and quench of 2 cells with the learned potential PET-MAD, 64 runs (165 atoms): 2,039 to 6,008 s each on 4 vCPUs (AMD EPYC, Intel Xeon).", "r²SCAN relaxation, 128 runs (165 atoms): 120 to 684 s each on 16 vCPUs (AMD EPYC, Intel Xeon).", "HSE06 single point, 4 runs (165 atoms): 611 to 783 s each on 16 vCPUs (AMD EPYC)."]}